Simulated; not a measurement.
{"formula": "FeAl(BO3)2", "space_group": "R-3", "property": "electric field gradients and quadrupole couplings", "method": {"name": "r²SCAN+U (U = 2.5 eV on Fe)", "program": "dft", "known_error": "In our tests on 74 crystals, none a known magnet or with a U, 83 quadrupole couplings lay typically 10% from the measured ones, but small ones can be far off, and in four salts with nearly degenerate d orbitals Fe's Mössbauer splittings were mostly 1.6 to 3 times too large."}, "notes": ["The gradients are for atoms at rest. Vzz is the tensor's principal value of largest size. A coupling is the size of eQVzz/h, for the isotope's tabulated quadrupole moment Q (Stone, IAEA, INDC(NDS)-0833, 2021).", "The gradients are those of the magnetic state, whose order, uneven filling of the orbitals or slight distortion can give a site a gradient or an asymmetry that the structure's symmetry forbids. Where it makes a site's atoms differ, the largest is given. An NQR line leaves out the hyperfine field of that order, which would split it.", "The remaining notes are on the crystal's structure and ground state.", "In our tests on oxides, the gap in r²SCAN with a U missed measured ones by 0.5 eV on average, and was about as often too wide as too narrow.", "r²SCAN+U can choose the wrong magnetic order, or give one to a crystal that really has none."], "structure": {"cell": {"a": 4.551, "c": 14.162}, "sites": [["Fe", "3a", 0, 0, 0], ["Al", "3b", 0, 0, 0.5], ["B", "6c", 0, 0, 0.2462], ["O", "18f", 0.0141, 0.3093, 0.2468]], "relaxed_in": "r²SCAN+U (U = 2.5 eV on Fe)", "starting_structure": "a calculated one from the Alexandria database"}, "values": {"sites": {"Fe": {"Vzz_1e21_V_per_m2": -2.92, "asymmetry": 0.0}, "Al": {"Vzz_1e21_V_per_m2": -0.42, "asymmetry": 0.0, "Vzz_axis": "along c", "isotope": "27Al", "quadrupole_coupling_size_MHz": 1.48, "highest_NQR_line_MHz": 0.445}, "B": {"Vzz_1e21_V_per_m2": 2.88, "asymmetry": 0.0, "isotope": "11B", "quadrupole_coupling_size_MHz": 2.82, "highest_NQR_line_MHz": 1.41}, "O": {"Vzz_1e21_V_per_m2": -7.75, "asymmetry": 0.41, "isotope": "17O", "quadrupole_coupling_size_MHz": 4.8, "highest_NQR_line_MHz": 1.4}}}, "ground_state": {"method": "r²SCAN+U", "program": "dft", "energy_above_hull_meV_per_atom": 5, "magnetic_order": "antiferromagnetic"}, "notes_on_the_results": {"notes": ["By Löwdin's projections, Al's p orbital along the axis of Vzz holds 0.43 electrons, and the two across it 0.40 each on average. These counts move charge from anions to cations, so they compare only between sites with like neighbours, and to about 0.03 electron. In our tests an imbalance of under 0.2 electron followed the gradient poorly."]}, "run_times": {"this_property": ["r²SCAN+U single point with electric field gradients (20 atoms, 224 k-points, spin-polarised): 27 s on 16 vCPUs (AMD EPYC).", "r²SCAN+U single point (20 atoms, 224 k-points, spin-polarised): 30 s on 16 vCPUs (AMD EPYC).", "Together these used 15 vCPU-minutes."]}}